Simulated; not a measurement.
{"formula": "CsYMnSe3", "space_group": "Cmcm", "property": "relaxed structure and formation energy", "method": {"name": "r²SCAN+rVV10", "program": "dft"}, "notes": ["A learned potential took the relaxation's first steps, and DFT finished it. No distortion of lower symmetry was looked for, except any that an order of spins or orbitals brings, so the crystal may be unstable against one.", "The hull is built from a list of measured and predicted phases of these elements, in the same method. Most of those were relaxed by a learned potential and then loosely by DFT, which in a few left the potential's cell as it was.", "In our tests the cohesive energies of 22 transition metals missed by 0.4 eV per atom on average, and a compound carries its elements' errors in proportion.", "A label such as Se1 counts that element's sites, in the structure's order.", "Our list of phases has no other structure of this formula, so none was compared.", "The relaxed crystal is itself among the listed phases, one from the Materials Project.", "Its gap is called direct or indirect in the zone of the magnetic cell, which is twice as large as the crystal's primitive cell and folds its bands.", "Without a U, the gap in r²SCAN+rVV10 of a compound with moments on an open d shell can be several times too narrow.", "r²SCAN+rVV10 can choose the wrong magnetic order, or give one to a crystal that really has none."], "structure": {"cell": {"a": 4.17, "b": 15.766, "c": 11.017}, "sites": [["Cs", "4c", 0, 0.2601, 0.25], ["Y", "4a", 0, 0, 0], ["Mn", "4c", 0, 0.5404, 0.25], ["Se", "4c", 0, 0.9468, 0.25], ["Se", "8f", 0, 0.3804, 0.5553]], "relaxed_in": "r²SCAN+rVV10", "before_relaxation": {"source": "a calculated one from the Materials Project", "space_group": "Cmcm", "cell": {"a": 4.256, "b": 16.15, "c": 11.099}, "sites": [["Cs", "4c", 0, 0.2572, 0.25], ["Y", "4a", 0, 0, 0], ["Mn", "4c", 0, 0.5372, 0.25], ["Se", "4c", 0, 0.9455, 0.25], ["Se", "8f", 0, 0.384, 0.5576]]}}, "values": {"formation_energy_eV_per_atom": -1.7, "energy_above_hull_meV_per_atom": 0, "cohesive_energy_eV_per_atom": 4.48, "band_gap_eV": 2.11, "gap_is_direct": false, "least_direct_gap_eV": 2.15, "density_g_per_cm3": 4.71, "volume_Å3_per_atom": 30.18, "magnetic_order": "antiferromagnetic", "kind_of_order_is_decided_in_this_method": true, "net_moment_μB_per_formula_unit": 0.0, "dimensions_of_bonding": 3, "is_polar": false, "nearest_neighbours_Å": {"Mn–Se": 2.48, "Y–Se": 2.88, "Cs–Se": 3.61}, "neighbours": {"Cs": "8 Se (2 at 3.61, 4 at 3.72 and 2 at 3.86 Å)", "Y": "6 Se at 2.88 Å [YSe₆ octahedron]", "Mn": "4 Se (2 at 2.48 and 2 at 2.55 Å) [MnSe₄ tetrahedron, angles 107 to 120°]", "Se1": "2 Mn at 2.55 Å (109° apart), 2 Y at 2.88 Å and 2 Cs at 3.61 Å", "Se2": "1 Mn at 2.48 Å, 2 Y at 2.88 Å and 3 Cs (2 at 3.72 and 1 at 3.86 Å)"}, "shortest_distances_of_other_pairs_Å": {"Y–Mn": 3.51}, "lowest_mixture_of_other_formulas": [{"formula": "Cs2Mn3Se4", "space_group": "Ibam", "share_of_atoms": 0.5, "formation_energy_eV_per_atom": -1.233, "structure_is_from": "the Materials Project"}, {"formula": "CsY3Se5", "space_group": "Pnma", "share_of_atoms": 0.5, "formation_energy_eV_per_atom": -2.151, "structure_is_by_analogy": true}], "energy_above_that_mixture_meV_per_atom": -8}, "notes_on_the_results": {"notes": ["Through its 6 Se, Y shares edges with 2 Y and 4 Mn, and corners with 2 Y (Y–Se–Y 146°). Through its 4 Se, Mn shares edges with 4 Y, and corners with 2 Mn (Mn–Se–Mn 109°). That count leaves out Cs.", "The formation energy is relative to bcc Cs, hcp Y (ferromagnetic in r²SCAN+rVV10, unlike the real metal; the moments lower that metal by about 40 meV per Y atom), antiferromagnetic δ-Mn (lower in r²SCAN+rVV10 than its usual form) and trigonal Se."], "on_the_method": {"known_error": "On compounds with a large volume per atom in our tests, it missed measured formation enthalpies by 0.06 eV per atom and volumes by 1.7% on average. Its competing phases and elements may have used any of our builds. Put on one zero, their energies agreed within 0.13 meV per atom in nine of ten, but about one magnetic run in fifty ended in another state."}}, "run_times": {"relaxation_and_ground_state": ["r²SCAN+rVV10 single point, 8 runs (spin-polarised): from 17 s (12 atoms, 20 k-points, light settings) to 37 s (24 atoms, 10 k-points, light settings) on 4 vCPUs (Intel Xeon), summing to 2.9 min.", "r²SCAN+rVV10 single point, 7 runs (spin-polarised): from 9 s (24 atoms, 12 k-points, light settings) to 41 s (24 atoms, 60 k-points) on 16 vCPUs, summing to 2.0 min.", "r²SCAN+rVV10 relaxation, 2 runs (spin-polarised): 14 s (12 atoms, 48 k-points, 6 steps) and 23 s (24 atoms, 12 k-points, 4 steps) on 16 vCPUs (AMD EPYC).", "r²SCAN+rVV10 single point with band energies, 2 runs (24 atoms, 60 k-points, spin-polarised): 60 s (bands at 52 k-points) and 64 s (bands at 50 k-points) on 16 vCPUs (AMD EPYC).", "Together these used 87 vCPU-minutes."]}}